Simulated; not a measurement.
{"formula": "Sc2MoC3", "space_group": "Pbam", "property": "relaxed structure and formation energy", "method": {"name": "r²SCAN", "program": "dft", "known_error": "On alloys and other crystals with few anions or none in our tests, it missed measured formation enthalpies by 0.05 eV per atom and volumes by 1.5% on average. Its competing phases and elements may have used any of our builds. Put on one zero, their energies agreed within 0.13 meV per atom in nine of ten, but about one magnetic run in fifty ended in another state."}, "notes": ["A learned potential took the relaxation's first steps, and DFT finished it. No distortion of lower symmetry was looked for, except any that an order of spins or orbitals brings, so the crystal may be unstable against one.", "The hull is built from a list of measured and predicted phases of these elements, in the same method. Most of those were relaxed by a learned potential and then loosely by DFT, which in a few left the potential's cell as it was.", "In our tests the cohesive energies of 22 transition metals missed by 0.4 eV per atom on average, and a compound carries its elements' errors in proportion.", "The states at the Fermi level are averaged over about 0.1 eV.", "A label such as Sc1 counts that element's sites, in the structure's order.", "The formation energy is relative to hcp Sc (ferromagnetic in r²SCAN, unlike the real metal; the moments lower that metal by about 40 meV per Sc atom), bcc Mo and graphite.", "Our list of phases has no other structure of this formula, so none was compared."], "structure": {"cell": {"a": 5.921, "b": 14.516, "c": 3.343}, "sites": [["Sc", "2a", 0, 0, 0], ["Sc", "2d", 0, 0.5, 0.5], ["Sc", "4g", 0.1279, 0.3179, 0], ["Mo", "4h", 0.1945, 0.1532, 0.5], ["C", "4g", 0.1732, 0.5881, 0], ["C", "4h", 0.1204, 0.7803, 0.5], ["C", "4h", 0.1496, 0.8843, 0.5]], "relaxed_in": "r²SCAN", "before_relaxation": {"source": "a guess, made by putting other elements into another crystal's structure, and relaxing or resizing it with learned potentials", "space_group": "Pbam", "cell": {"a": 5.948, "b": 14.594, "c": 3.292}, "sites": [["Sc", "2a", 0, 0, 0], ["Sc", "2d", 0, 0.5, 0.5], ["Sc", "4g", 0.121, 0.3168, 0], ["Mo", "4h", 0.1955, 0.153, 0.5], ["C", "4g", 0.1757, 0.5855, 0], ["C", "4h", 0.1166, 0.7795, 0.5], ["C", "4h", 0.1496, 0.883, 0.5]]}}, "values": {"formation_energy_eV_per_atom": -0.481, "energy_above_hull_meV_per_atom": 60, "cohesive_energy_eV_per_atom": 6.57, "band_gap_eV": 0.0, "states_at_fermi_level_per_eV_per_atom": 0.35, "unenhanced_sommerfeld_coefficient_mJ_per_K2_per_mol_of_atoms": 0.83, "density_g_per_cm3": 5.13, "volume_Å3_per_atom": 11.97, "magnetic_order": "none", "dimensions_of_bonding": 3, "is_polar": false, "nearest_neighbours_Å": {"C–C": 1.52, "Mo–C": 2.07, "Sc–C": 2.25}, "neighbours": {"Sc1": "6 C (2 at 2.32 and 4 at 2.53 Å), 4 Mo at 3.01 Å and 8 Sc (2 at 3.34, 4 at 3.40 and 2 at 3.44 Å) [ScC₆ octahedron, angles 83 to 97°]", "Sc2": "6 C (4 at 2.34 and 2 at 2.67 Å), 2 Mo at 2.87 Å and 10 Sc (4 at 3.22, 2 at 3.34 and 4 at 3.40 Å) [ScC₆ octahedron, uneven bonds]", "Sc3": "7 C (5 at 2.25 to 2.34 and 2 at 2.64 Å), 4 Mo (2 at 2.94 and 2 at 3.09 Å) and 7 Sc at 3.22 to 3.56 Å", "Mo": "5 C at 2.07 to 2.15 Å, 7 Sc at 2.87 to 3.09 Å and 2 Mo at 3.34 Å", "C1": "2 Mo at 2.07 Å and 4 Sc (1 at 2.25, 1 at 2.32 and 2 at 2.34 Å)", "C2": "1 C at 1.52 Å, 2 Mo at 2.10 and 2.15 Å and 4 Sc (2 at 2.30 and 2 at 2.64 Å)", "C3": "1 C at 1.52 Å, 1 Mo at 2.11 Å and 5 Sc (2 at 2.34, 2 at 2.53 and 1 at 2.67 Å)"}, "lowest_mixture_of_other_formulas": [{"formula": "Sc5Mo2C7", "space_group": "Cmmm", "share_of_atoms": 0.778, "formation_energy_eV_per_atom": -0.564, "structure_is_by_analogy": true}, {"formula": "Sc2Mo2C3", "space_group": "C2/m", "share_of_atoms": 0.194, "formation_energy_eV_per_atom": -0.527, "structure_is_from": "OQMD"}, {"formula": "C", "share_of_atoms": 0.028}], "energy_above_that_mixture_meV_per_atom": 60}, "notes_on_the_results": {"notes": ["Through its 6 C, Sc1 shares edges with 8 Sc and 4 Mo, and corners with 6 Sc (Sc–C–Sc 161 to 176°). Through its 6 C, Sc2 shares edges with 10 Sc and 2 Mo, and corners with 6 Mo. Through its 7 C, Sc3 shares faces with 2 Sc, edges with 5 Sc and 6 Mo, and corners with 7 Sc. Through its 5 C, Mo shares edges with 9 Sc, and corners with 3 Sc and 4 Mo (Mo–C–Mo 107 to 148°).", "The relaxed crystal is itself among the listed phases, one built by analogy with a form of Sc₂CrC₃.", "No lower state came from starting with parallel or opposed spins."]}, "run_times": {"relaxation_and_ground_state": ["The learned potential PET-MAD, first guess at the structure, which DFT may not use (24 atoms): 13 s on 4 vCPUs (AMD EPYC).", "r²SCAN single point, 3 runs (24 atoms): from 13 s (108 k-points, light settings) to 18 s (36 k-points, spin-polarised) on 4 vCPUs (AMD EPYC), summing to 46 s.", "r²SCAN single point, 9 runs: from 7 s (24 atoms, 108 k-points, spin-polarised, light settings) to 20 s (48 atoms, 60 k-points, spin-polarised, light settings) on 16 vCPUs (AMD EPYC), summing to 1.8 min.", "r²SCAN relaxation (24 atoms, 140 k-points, 6 steps): 11 s on 16 vCPUs (AMD EPYC).", "r²SCAN single point with band energies (24 atoms, 160 k-points, bands at 174 k-points): 32 s on 16 vCPUs (Intel Xeon).", "Together these used 44 vCPU-minutes."]}}